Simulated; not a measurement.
{"material": "amorphous SiO₂/largely crystalline HfO₂ with an oxide layer of 50% B and 50% Zr", "family": "dipole layers between amorphous silica and largely crystalline hafnia", "design": {"dopant": "B", "codopant": "Zr", "share": 50}, "added_cations_1e14_per_cm2": {"B": 3.63, "Zr": 3.63}, "method": "Learned potentials made this structure. NEP89 quenched the two films, and PET-MAD relaxed them, and then, with every mass set to 25 u, melted the middle of the stack at 5000 K, held it at 3200 K for 4.5 ps, cooled it to 1400 K in 9 ps and then to 100 K, and relaxed it. r²SCAN at 500 eV (PAW, Γ point, dipole correction) then relaxed it for up to 12 steps, towards 0.12 eV/Å. Atoms tagged 0 stayed where the potentials put them, and those tagged 2 moved as one body. The undoped stacks' and crystalline oxides' values were calculated beforehand in the DFT code, with the same PAW files. A threshold shift is the vacuum step of a blank, which is the same stack with a layer of HfO₂, less this stack's.", "check_against_measurements": "This method missed its check: for six elements, differences between mean shifts were 0.32 V off, where 0.25 was allowed and predicting no change gives 0.44. That supports a large change's direction, and not its size. The other quantities are unchecked. No measured shift was compared for B. No measured shift was compared for Zr.", "limits": "There is no silicon channel, gate metal or fixed charge, and the layer was put at the interface by hand. The potentials have no explicit long-range electrostatics. PET-MAD's energies favour large dipoles more than r²SCAN's do, so it probably exaggerates differences between layers. The slab's free faces can set its gap. The melt's height is fixed by an assumed volume for each oxide, which the added thickness mostly repeats.", "note": "This is one small glass. Its step scatters from glass to glass by 0.6 to 1.2 V, depending on the layer, so only the mean of many is a prediction. A state's shares are as the DFT code divides it among the atoms, and another division would give other shares.", "zero_of_the_shifts": "The blank only adds HfO₂ to HfO₂, which should shift nothing, yet its vacuum step lies 0.26 ± 0.05 V from that of the stack with no layer, for an unknown cause. So the zero of these shifts is unsure by about that much, and those from the blank were mostly more negative than the measured ones. This layer's mean shift is negative from the blank and positive from the stack with no layer, so the calculation doesn't show which way it moves a threshold.", "threshold_shift_of_all_cells_V": {"mean": -0.126, "standard_error": 0.064, "cells": 127, "mean_from_the_stack_with_no_layer": 0.138}, "r2SCAN": {"vacuum_step_hafnia_less_silica_eV": -1.345, "slab_gap_eV": 4.492, "highest_filled_state_shares": {"O": 0.96, "Si": 0.0, "Hf": 0.04, "B": 0.0, "Zr": 0.0}, "lowest_empty_state_shares": {"O": 0.36, "Si": 0.0, "Hf": 0.36, "B": 0.01, "Zr": 0.27}, "threshold_shift_V": 0.798, "largest_force_left_eV_per_angstrom": 0.081, "dopants": {"B": {"effective_coordination_number": 3.11, "oxygen_bond_angstrom": 1.389, "share_of_its_oxygens_on_Si": 0.33, "share_of_its_oxygens_on_Hf": 0.33}, "Zr": {"effective_coordination_number": 6.02, "oxygen_bond_angstrom": 2.123, "share_of_its_oxygens_on_Si": 0.22, "share_of_its_oxygens_on_Hf": 0.61}}, "Si_O_Si_bridges": 43, "oxygens_on_one_Si": 10, "O_O_bonds": 0}, "structure_from_the_learned_potentials": {"cell_angstrom": [10.5, 10.5, 29.0], "elements": "O O Si Si O O O O O Si O O O Si Si Si O O Si O Si O O Si O Si O Si O O O O O O O Si Si O Si O Si Si Si O O O Si Si O Si O O O O Si O O Si O O O O O O Si O O O O O Si O Hf O O O O Hf Hf Hf O O O O O Hf O Hf O Hf O O O O Hf Hf O O Hf O O O Hf Hf Hf O O O O Hf O O Hf O O Hf Hf O O O O O O O O Hf O Hf O O O O Hf O O O Hf Hf O Hf O O Hf O B B Zr O O O O O O O Zr B Zr Zr O O O O B O O O", "tags": "0101110001010011111010110011101101100000001000010100000110111011010100112212122211112121211122221212111212221122211211221221111211121221222112121111111111111111111111", "positions_angstrom": [[4.548, 9.423, 6.541], [9.94, 3.645, 9.474], [1.286, 8.733, 9.15], [0.702, 2.718, 9.946], [6.903, 2.394, 12.971], [3.43, 1.231, 11.044], [8.358, 1.677, 8.711], [8.595, 7.397, 8.004], [8.01, 4.345, 7.816], [4.441, 6.643, 10.511], [7.079, 8.586, 6.051], [0.218, 2.106, 11.346], [4.397, 6.359, 8.928], [4.321, 5.8, 7.431], [4.3, 8.522, 12.728], [3.302, 0.971, 12.662], [9.134, 8.786, 10.331], [6.341, 6.424, 14.96], [6.963, 7.563, 14.016], [0.946, 1.65, 8.693], [9.354, 7.422, 9.447], [2.76, 8.645, 8.462], [5.884, 1.184, 9.908], [5.997, 3.536, 12.257], [8.089, 6.135, 5.825], [7.242, 4.876, 6.472], [7.826, 8.543, 14.97], [4.464, 1.989, 10.062], [3.992, 10.059, 12.944], [6.336, 0.711, 5.569], [4.035, 8.074, 11.181], [3.455, 5.598, 11.211], [6.229, 2.314, 7.608], [5.862, 8.32, 13.133], [2.677, 3.844, 12.988], [0.662, 1.818, 7.082], [0.393, 9.435, 6.475], [3.767, 2.085, 8.543], [6.037, 2.273, 6.011], [2.039, 2.406, 6.506], [8.977, 3.139, 8.28], [6.831, 1.205, 8.609], [0.234, 1.249, 12.704], [0.237, 0.528, 6.176], [6.647, 10.227, 7.988], [4.456, 2.57, 5.87], [3.451, 2.866, 7.125], [10.279, 9.174, 11.456], [1.895, 8.942, 6.033], [2.267, 4.583, 11.625], [9.952, 2.892, 6.997], [6.951, 3.549, 5.499], [3.434, 4.455, 7.408], [9.718, 8.455, 5.882], [8.378, 7.651, 6.417], [5.03, 3.264, 10.958], [2.013, 3.618, 10.303], [3.227, 8.516, 6.888], [9.845, 10.451, 12.325], [0.844, 5.276, 11.931], [1.746, 0.857, 13.083], [3.613, 6.975, 6.561], [7.205, 4.534, 11.767], [6.034, 6.602, 10.843], [6.135, 9.835, 6.49], [8.683, 6.256, 10.398], [0.512, 7.299, 9.326], [10.492, 7.969, 12.468], [0.296, 9.447, 8.088], [5.799, 5.492, 6.865], [7.422, 6.076, 11.401], [1.165, 9.468, 10.588], [1.462, 10.442, 21.971], [5.297, 8.697, 21.492], [6.499, 8.459, 17.737], [0.094, 10.446, 23.444], [1.334, 6.938, 19.665], [9.299, 1.692, 23.072], [1.461, 6.943, 21.97], [9.299, 8.691, 23.074], [2.134, 8.887, 15.269], [6.731, 5.146, 17.839], [9.16, 1.367, 18.055], [4.149, 1.679, 16.96], [5.342, 6.946, 23.45], [7.888, 6.976, 18.306], [8.154, 10.442, 23.5], [5.217, 5.017, 19.291], [2.574, 1.692, 21.688], [10.49, 5.206, 19.347], [4.12, 6.989, 19.155], [3.946, 3.287, 19.208], [0.095, 6.945, 23.445], [8.154, 3.443, 23.498], [4.046, 8.691, 23.075], [6.711, 6.943, 21.976], [9.194, 3.629, 19.262], [0.047, 5.198, 21.487], [2.664, 6.681, 17.87], [7.822, 1.693, 21.688], [4.122, 5.003, 17.444], [6.681, 3.423, 15.832], [7.733, 3.153, 17.928], [1.462, 3.443, 21.971], [5.318, 8.814, 19.376], [8.153, 6.942, 23.501], [5.342, 10.444, 23.449], [7.823, 5.194, 21.687], [3.403, 7.035, 16.04], [4.984, 1.534, 19.436], [7.825, 8.692, 21.688], [5.343, 3.444, 23.45], [4.046, 5.192, 23.076], [9.176, 4.624, 14.244], [1.156, 3.544, 19.92], [4.047, 1.691, 23.077], [7.675, 9.798, 16.477], [9.283, 6.949, 19.749], [0.047, 8.697, 21.488], [5.296, 5.197, 21.493], [6.549, 6.872, 19.858], [0.094, 3.444, 23.443], [2.901, 3.443, 23.498], [1.169, 3.238, 15.798], [1.334, 1.887, 17.835], [0.078, 1.855, 19.395], [6.49, 3.397, 19.784], [6.711, 10.442, 21.977], [6.458, 10.438, 19.925], [1.432, 5.055, 17.683], [9.433, 5.782, 17.506], [2.902, 10.442, 23.499], [10.165, 6.174, 13.155], [0.047, 1.697, 21.486], [2.575, 8.693, 21.684], [0.737, 10.412, 19.794], [9.298, 5.192, 23.073], [6.71, 3.443, 21.976], [5.295, 1.698, 21.492], [10.442, 4.859, 15.969], [9.147, 3.301, 16.429], [2.901, 6.942, 23.498], [0.057, 8.592, 19.242], [2.574, 5.193, 21.686], [1.337, 9.139, 16.344], [3.776, 3.431, 13.79], [5.353, 4.89, 15.688], [9.007, 8.772, 17.905], [0.454, 10.146, 16.263], [3.427, 7.614, 13.751], [5.836, 0.092, 16.123], [5.083, 4.239, 13.453], [3.664, 3.804, 15.237], [10.062, 1.96, 13.995], [10.425, 1.557, 16.243], [2.974, 7.831, 15.025], [8.142, 2.767, 14.475], [2.809, 3.232, 17.136], [8.401, 0.958, 15.592], [7.928, 6.822, 12.827], [0.605, 6.331, 14.839], [4.032, 10.301, 19.142], [5.391, 1.136, 16.818], [6.3, 1.648, 17.823], [1.414, 8.37, 17.53], [4.07, 2.043, 13.585]]}, "structure_after_r2SCAN": {"cell_angstrom": [10.5, 10.5, 29.0], "elements": "O O Si Si O O O O O Si O O O Si Si Si O O Si O Si O O Si O Si O Si O O O O O O O Si Si O Si O Si Si Si O O O Si Si O Si O O O O Si O O Si O O O O O O Si O O O O O Si O Hf O O O O Hf Hf Hf O O O O O Hf O Hf O Hf O O O O Hf Hf O O Hf O O O Hf Hf Hf O O O O Hf O O Hf O O Hf Hf O O O O O O O O Hf O Hf O O O O Hf O O O Hf Hf O Hf O O Hf O B B Zr O O O O O O O Zr B Zr Zr O O O O B O O O", "tags": "0101110001010011111010110011101101100000001000010100000110111011010100112212122211112121211122221212111212221122211211221221111211121221222112121111111111111111111111", "positions_angstrom": [[4.548, 9.423, 6.541], [9.942, 3.649, 9.469], [1.286, 8.733, 9.15], [0.724, 2.74, 9.905], [6.845, 2.219, 12.719], [3.428, 1.106, 10.968], [8.358, 1.677, 8.711], [8.595, 7.397, 8.004], [8.01, 4.345, 7.816], [4.482, 6.626, 10.495], [7.079, 8.586, 6.051], [0.286, 2.088, 11.294], [4.397, 6.359, 8.928], [4.321, 5.8, 7.431], [4.394, 8.441, 12.687], [3.312, 0.827, 12.575], [9.105, 8.705, 10.328], [6.382, 6.222, 14.875], [7.007, 7.403, 13.975], [0.946, 1.65, 8.693], [9.361, 7.368, 9.431], [2.76, 8.645, 8.462], [5.89, 1.17, 9.907], [5.979, 3.443, 12.118], [8.089, 6.135, 5.825], [7.242, 4.876, 6.472], [7.925, 8.308, 14.936], [4.447, 1.929, 10.027], [4.039, 9.959, 12.936], [6.336, 0.711, 5.569], [4.129, 8.078, 11.121], [3.486, 5.603, 11.208], [6.229, 2.314, 7.608], [5.946, 8.227, 13.104], [2.681, 3.76, 12.87], [0.662, 1.818, 7.082], [0.393, 9.435, 6.475], [3.767, 2.085, 8.543], [6.037, 2.273, 6.011], [2.039, 2.406, 6.506], [8.977, 3.139, 8.28], [6.831, 1.205, 8.609], [0.271, 1.132, 12.564], [0.237, 0.528, 6.176], [6.647, 10.227, 7.988], [4.456, 2.57, 5.87], [3.451, 2.866, 7.125], [10.26, 9.073, 11.436], [1.895, 8.942, 6.033], [2.3, 4.568, 11.544], [9.952, 2.892, 6.997], [6.951, 3.549, 5.499], [3.434, 4.455, 7.408], [9.718, 8.455, 5.882], [8.378, 7.651, 6.417], [4.948, 3.251, 10.864], [2.048, 3.626, 10.211], [3.227, 8.516, 6.888], [9.804, 10.396, 12.204], [0.867, 5.245, 11.824], [1.753, 0.692, 12.996], [3.613, 6.975, 6.561], [7.202, 4.412, 11.621], [6.072, 6.535, 10.802], [6.135, 9.835, 6.49], [8.72, 6.16, 10.345], [0.512, 7.299, 9.326], [10.469, 7.889, 12.472], [0.296, 9.447, 8.088], [5.799, 5.492, 6.865], [7.447, 5.963, 11.325], [1.158, 9.418, 10.603], [1.365, 9.983, 21.64], [5.2, 8.237, 21.16], [6.426, 8.101, 17.462], [-0.004, 9.987, 23.112], [1.237, 6.486, 19.377], [9.202, 1.232, 22.74], [1.364, 6.483, 21.638], [9.202, 8.231, 22.742], [2.117, 8.615, 15.095], [6.6, 4.775, 17.517], [8.993, 0.858, 17.711], [4.08, 1.284, 16.595], [5.245, 6.486, 23.119], [7.812, 6.596, 17.986], [8.056, 9.982, 23.168], [5.141, 4.619, 19.001], [2.477, 1.233, 21.356], [10.381, 4.754, 19.03], [4.004, 6.61, 18.924], [3.88, 2.825, 18.88], [-0.003, 6.486, 23.113], [8.056, 2.983, 23.167], [3.949, 8.232, 22.744], [6.613, 6.483, 21.645], [9.111, 3.161, 18.908], [-0.051, 4.739, 21.155], [2.565, 6.294, 17.625], [7.725, 1.233, 21.356], [4.004, 4.668, 17.254], [6.646, 3.113, 15.605], [7.634, 2.705, 17.586], [1.364, 2.983, 21.639], [5.211, 8.38, 19.047], [8.056, 6.482, 23.169], [5.245, 9.985, 23.117], [7.725, 4.734, 21.356], [3.423, 6.771, 15.875], [4.927, 1.083, 19.093], [7.727, 8.232, 21.356], [5.245, 2.985, 23.119], [3.949, 4.732, 22.745], [9.171, 4.38, 14.018], [1.049, 3.076, 19.593], [3.95, 1.232, 22.746], [7.657, 9.63, 16.397], [9.179, 6.484, 19.45], [-0.05, 8.237, 21.156], [5.199, 4.738, 21.161], [6.457, 6.425, 19.528], [-0.004, 2.984, 23.111], [2.804, 2.984, 23.167], [1.171, 2.864, 15.521], [1.22, 1.455, 17.516], [-0.039, 1.396, 19.058], [6.416, 2.95, 19.421], [6.614, 9.982, 21.645], [6.379, 10.004, 19.597], [1.352, 4.646, 17.418], [9.342, 5.382, 17.203], [2.804, 9.983, 23.167], [10.14, 6.049, 13.058], [-0.051, 1.238, 21.154], [2.478, 8.233, 21.352], [0.654, 9.975, 19.477], [9.201, 4.733, 22.741], [6.613, 2.983, 21.645], [5.198, 1.238, 21.161], [10.432, 4.485, 15.706], [9.141, 2.923, 16.178], [2.804, 6.483, 23.166], [-0.037, 8.15, 18.966], [2.477, 4.733, 21.354], [1.206, 8.768, 16.095], [3.763, 3.308, 13.66], [5.361, 4.673, 15.552], [8.907, 8.403, 17.727], [0.257, 9.719, 15.96], [3.532, 7.445, 13.627], [5.744, -0.359, 15.75], [5.107, 4.126, 13.349], [3.644, 3.621, 15.088], [10.055, 1.8, 13.838], [10.376, 1.183, 15.905], [3.016, 7.603, 14.879], [8.089, 2.502, 14.228], [2.762, 2.841, 16.878], [8.293, 0.689, 15.25], [7.946, 6.658, 12.767], [0.587, 6.081, 14.731], [3.954, 9.882, 18.777], [5.289, 0.679, 16.434], [6.252, 1.135, 17.454], [1.27, 7.961, 17.254], [4.07, 1.94, 13.44]]}, "run_times": ["melt and quench of 2 cells with the learned potential PET-MAD, 64 runs (166 atoms): 2,030 to 6,661 s each on 4 vCPUs (AMD EPYC, Intel Xeon).", "r²SCAN relaxation, 127 runs (166 atoms): 93 to 760 s each on 16 vCPUs (AMD EPYC, Intel Xeon).", "HSE06 single point, 4 runs (166 atoms): 392 to 608 s each on 16 vCPUs (AMD EPYC)."]}